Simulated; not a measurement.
{"material": "amorphous SiO₂/largely crystalline HfO₂ with an oxide layer of 75% Pb and 25% Ta", "family": "dipole layers between amorphous silica and largely crystalline hafnia", "design": {"dopant": "Pb", "codopant": "Ta", "share": 25}, "added_cations_1e14_per_cm2": {"Pb": 5.44, "Ta": 1.81}, "method": "Learned potentials made this structure. NEP89 quenched the two films, and PET-MAD relaxed them, and then, with every mass set to 25 u, melted the middle of the stack at 5000 K, held it at 3200 K for 4.5 ps, cooled it to 1400 K in 9 ps and then to 100 K, and relaxed it. r²SCAN at 500 eV (PAW, Γ point, dipole correction) then relaxed it for up to 12 steps, towards 0.12 eV/Å. Atoms tagged 0 stayed where the potentials put them, and those tagged 2 moved as one body. The undoped stacks' and crystalline oxides' values were calculated beforehand in the DFT code, with the same PAW files. A threshold shift is the vacuum step of a blank, which is the same stack with a layer of HfO₂, less this stack's.", "check_against_measurements": "This method missed its check: for six elements, differences between mean shifts were 0.32 V off, where 0.25 was allowed and predicting no change gives 0.44. That supports a large change's direction, and not its size. The other quantities are unchecked. No measured shift was compared for Pb.", "limits": "There is no silicon channel, gate metal or fixed charge, and the layer was put at the interface by hand. The potentials have no explicit long-range electrostatics. PET-MAD's energies favour large dipoles more than r²SCAN's do, so it probably exaggerates differences between layers. The slab's free faces can set its gap. The melt's height is fixed by an assumed volume for each oxide, which the added thickness mostly repeats.", "note": "This is one small glass. Its step scatters from glass to glass by 0.6 to 1.2 V, depending on the layer, so only the mean of many is a prediction. A state's shares are as the DFT code divides it among the atoms, and another division would give other shares.", "zero_of_the_shifts": "The blank only adds HfO₂ to HfO₂, which should shift nothing, yet its vacuum step lies 0.26 ± 0.05 V from that of the stack with no layer, for an unknown cause. So the zero of these shifts is unsure by about that much, and those from the blank were mostly more negative than the measured ones.", "threshold_shift_of_all_cells_V": {"mean": -0.718, "standard_error": 0.073, "cells": 128, "mean_from_the_stack_with_no_layer": -0.453}, "r2SCAN": {"vacuum_step_hafnia_less_silica_eV": -0.962, "slab_gap_eV": 3.692, "highest_filled_state_shares": {"Si": 0.0, "O": 0.74, "Hf": 0.05, "Pb": 0.21, "Ta": 0.0}, "lowest_empty_state_shares": {"Si": 0.0, "O": 0.43, "Hf": 0.12, "Pb": 0.43, "Ta": 0.02}, "threshold_shift_V": -0.582, "largest_force_left_eV_per_angstrom": 0.111, "dopants": {"Pb": {"effective_coordination_number": 3.52, "oxygen_bond_angstrom": 2.345, "share_of_its_oxygens_on_Si": 0.13, "share_of_its_oxygens_on_Hf": 0.83}, "Ta": {"effective_coordination_number": 4.91, "oxygen_bond_angstrom": 1.948, "share_of_its_oxygens_on_Si": 0.0, "share_of_its_oxygens_on_Hf": 0.91}}, "Si_O_Si_bridges": 46, "oxygens_on_one_Si": 4, "O_O_bonds": 0}, "structure_from_the_learned_potentials": {"cell_angstrom": [10.5, 10.5, 30.0], "elements": "Si O Si Si Si O O O O Si O O Si O O O O O Si O O Si O O Si Si O Si O Si O O O O Si O O Si O Si O O O Si Si O Si Si Si O Si O O O Si O O O O O O O O Si O O O O O Si O O Hf O Hf O O O O O O Hf O O O Hf Hf O Hf O O Hf Hf Hf O O Hf O Hf O O Hf Hf Hf O Hf O O O Hf O O Hf Hf Hf O O O O O O Hf O O Hf O O O O O O O O O O Hf O O Hf Hf O O O O O O Pb Pb Pb Pb O Ta O Pb Ta O O Pb O O O O O", "tags": "0000100111000100000111001101100111011011100001101100001110011011110010002212121222122121222221112111211221222211221221211221112222211111121111111111111111111111111", "positions_angstrom": [[8.664, 9.329, 6.425], [10.185, 8.838, 6.364], [7.684, 6.596, 6.278], [7.259, 2.282, 8.704], [8.904, 8.636, 11.365], [2.057, 10.131, 6.346], [5.978, 1.662, 7.91], [2.626, 5.704, 11.547], [0.015, 1.333, 16.176], [2.834, 2.38, 9.272], [9.453, 3.037, 5.432], [3.985, 9.291, 7.822], [4.941, 5.082, 6.452], [10.255, 0.126, 9.432], [10.035, 4.465, 7.68], [1.264, 8.725, 8.41], [8.048, 9.364, 7.945], [1.68, 3.224, 8.478], [7.469, 8.053, 8.745], [3.734, 10.342, 12.464], [3.554, 7.354, 9.688], [2.437, 0.459, 11.683], [6.226, 5.941, 5.935], [8.746, 0.332, 5.815], [5.263, 4.424, 9.405], [3.905, 6.502, 11.035], [8.416, 2.32, 7.589], [9.24, 0.873, 10.471], [4.143, 3.275, 9.502], [5.539, 1.998, 6.365], [4.389, 0.881, 6.094], [0.15, 6.042, 12.524], [10.329, 8.286, 10.675], [7.826, 1.369, 9.892], [3.386, 0.126, 7.136], [2.619, 1.775, 10.761], [0.533, 4.978, 10.118], [2.026, 5.938, 6.299], [8.847, 10.249, 11.578], [4.806, 9.171, 12.006], [6.733, 3.707, 9.326], [6.88, 1.986, 5.442], [7.811, 8.13, 5.677], [4.512, 8.522, 9.123], [0.859, 4.606, 8.594], [10.039, 2.104, 11.119], [0.392, 2.321, 12.496], [1.22, 8.806, 6.788], [1.104, 5.144, 11.643], [5.113, 5.439, 10.679], [9.922, 4.499, 6.052], [8.8, 5.603, 5.656], [1.813, 5.718, 7.9], [5.887, 7.891, 8.604], [7.379, 8.815, 13.89], [1.264, 3.66, 12.32], [6.126, 9.32, 12.931], [4.932, 5.23, 8.055], [3.539, 5.602, 5.833], [1.925, 9.753, 10.739], [1.344, 1.001, 12.763], [0.9, 5.006, 5.535], [4.947, 9.464, 10.402], [0.701, 9.332, 9.777], [7.808, 8.084, 10.313], [8.483, 8.068, 12.834], [4.967, 3.49, 6.141], [1.839, 7.519, 6.046], [9.83, 0.037, 18.36], [8.409, 1.913, 6.018], [7.998, 6.759, 7.893], [3.024, 1.074, 8.379], [6.161, 5.195, 23.043], [7.273, 3.445, 22.752], [9.637, 10.356, 20.41], [9.994, 10.443, 22.555], [5.397, 2.233, 17.991], [7.604, 1.696, 24.566], [5.744, 9.925, 18.051], [4.795, 1.693, 24.518], [9.993, 3.438, 22.55], [3.497, 10.442, 24.141], [2.245, 10.139, 17.58], [2.025, 10.442, 22.749], [7.275, 10.448, 22.753], [8.804, 1.413, 15.026], [0.91, 1.692, 23.032], [7.881, 1.45, 16.91], [0.911, 8.693, 23.034], [2.353, 8.694, 24.564], [2.352, 1.695, 24.558], [8.749, 3.443, 24.139], [0.911, 5.191, 23.033], [5.964, 3.53, 19.843], [8.96, 8.241, 20.201], [4.699, 0.775, 15.508], [6.162, 8.697, 23.041], [3.803, 0.481, 19.489], [3.792, 3.88, 17.516], [9.378, 1.782, 20.795], [4.745, 10.446, 22.558], [0.023, 6.886, 20.157], [6.834, 3.359, 16.858], [8.748, 10.445, 24.141], [7.606, 5.194, 24.568], [7.822, 10.179, 17.773], [10.047, 1.694, 24.511], [4.796, 5.194, 24.517], [2.023, 6.943, 22.75], [6.159, 1.696, 23.042], [3.984, 8.623, 20.132], [9.85, 6.451, 15.401], [3.498, 6.942, 24.142], [3.495, 3.443, 24.141], [5.58, 10.207, 20.159], [9.992, 6.942, 22.551], [4.795, 8.692, 24.514], [8.828, 5.571, 20.403], [2.352, 5.192, 24.563], [0.243, 2.923, 18.638], [5.841, 1.72, 20.858], [8.751, 6.943, 24.142], [7.605, 8.699, 24.568], [5.618, 4.728, 18.102], [9.585, 3.615, 20.157], [0.792, 5.115, 20.854], [4.744, 6.943, 22.558], [10.047, 5.191, 24.508], [4.744, 3.443, 22.559], [2.024, 3.444, 22.746], [10.047, 8.688, 24.51], [1.673, 7.516, 18.963], [5.002, 3.75, 15.84], [0.812, 8.779, 20.93], [2.634, 2.168, 17.421], [7.373, 6.947, 20.211], [6.114, 5.309, 20.857], [7.273, 6.946, 22.758], [4.178, 0.65, 17.345], [2.277, 9.405, 19.514], [7.095, 7.123, 18.266], [6.325, 8.517, 20.987], [7.575, 5.242, 16.393], [7.317, 2.765, 14.898], [7.804, 3.444, 19.008], [1.142, 0.63, 19.853], [5.147, 2.31, 14.074], [3.047, 2.165, 20.761], [8.828, 5.595, 13.596], [5.553, 6.597, 16.55], [9.832, 2.458, 13.682], [0.829, 1.3, 17.842], [2.838, 5.482, 17.085], [3.648, 6.414, 20.53], [8.708, 6.802, 16.838], [8.729, 8.683, 16.846], [9.981, 6.401, 18.144], [1.51, 7.162, 16.695], [3.872, 3.772, 19.597], [7.638, 10.459, 19.728], [4.354, 7.602, 12.161], [8.041, 10.181, 14.476], [7.076, 7.656, 14.963]]}, "structure_after_r2SCAN": {"cell_angstrom": [10.5, 10.5, 30.0], "elements": "Si O Si Si Si O O O O Si O O Si O O O O O Si O O Si O O Si Si O Si O Si O O O O Si O O Si O Si O O O Si Si O Si Si Si O Si O O O Si O O O O O O O O Si O O O O O Si O O Hf O Hf O O O O O O Hf O O O Hf Hf O Hf O O Hf Hf Hf O O Hf O Hf O O Hf Hf Hf O Hf O O O Hf O O Hf Hf Hf O O O O O O Hf O O Hf O O O O O O O O O O Hf O O Hf Hf O O O O O O Pb Pb Pb Pb O Ta O Pb Ta O O Pb O O O O O", "tags": "0000100111000100000111001101100111011011100001101100001110011011110010002212121222122121222221112111211221222211221221211221112222211111121111111111111111111111111", "positions_angstrom": [[8.664, 9.329, 6.425], [10.185, 8.838, 6.364], [7.684, 6.596, 6.278], [7.259, 2.282, 8.704], [8.886, 8.634, 11.372], [2.057, 10.131, 6.346], [5.978, 1.662, 7.91], [2.554, 5.7, 11.538], [-0.329, 1.462, 16.159], [2.825, 2.375, 9.276], [9.453, 3.037, 5.432], [3.985, 9.291, 7.822], [4.941, 5.082, 6.452], [10.212, 0.104, 9.395], [10.035, 4.465, 7.68], [1.264, 8.725, 8.41], [8.048, 9.364, 7.945], [1.68, 3.224, 8.478], [7.469, 8.053, 8.745], [3.657, 10.34, 12.467], [3.535, 7.353, 9.661], [2.368, 0.483, 11.694], [6.226, 5.941, 5.935], [8.746, 0.332, 5.815], [5.246, 4.419, 9.404], [3.832, 6.497, 11.016], [8.416, 2.32, 7.589], [9.219, 0.858, 10.446], [4.142, 3.258, 9.494], [5.539, 1.998, 6.365], [4.389, 0.881, 6.094], [0.047, 6.046, 12.505], [10.307, 8.275, 10.67], [7.797, 1.351, 9.885], [3.386, 0.126, 7.136], [2.593, 1.79, 10.768], [0.498, 4.968, 10.109], [2.026, 5.938, 6.299], [8.844, 10.247, 11.567], [4.721, 9.174, 11.993], [6.724, 3.707, 9.333], [6.88, 1.986, 5.442], [7.811, 8.13, 5.677], [4.512, 8.522, 9.123], [0.859, 4.606, 8.594], [10.022, 2.099, 11.063], [0.287, 2.324, 12.488], [1.22, 8.806, 6.788], [1.022, 5.144, 11.65], [5.05, 5.436, 10.671], [9.922, 4.499, 6.052], [8.8, 5.603, 5.656], [1.813, 5.718, 7.9], [5.887, 7.891, 8.604], [7.286, 8.822, 13.865], [1.165, 3.666, 12.345], [6.053, 9.302, 12.884], [4.932, 5.23, 8.055], [3.539, 5.602, 5.833], [1.867, 9.785, 10.739], [1.268, 1.025, 12.763], [0.9, 5.006, 5.535], [4.9, 9.471, 10.398], [0.668, 9.328, 9.768], [7.798, 8.077, 10.311], [8.429, 8.088, 12.837], [4.967, 3.49, 6.141], [1.839, 7.519, 6.046], [9.456, 0.127, 18.322], [8.409, 1.913, 6.018], [7.998, 6.759, 7.893], [3.024, 1.074, 8.379], [5.769, 5.243, 22.996], [6.881, 3.493, 22.705], [9.249, 10.419, 20.369], [9.602, 10.491, 22.508], [5.037, 2.304, 17.948], [7.212, 1.744, 24.519], [5.376, 9.986, 17.998], [4.403, 1.741, 24.471], [9.601, 3.486, 22.504], [3.105, 10.49, 24.094], [1.865, 10.208, 17.539], [1.633, 10.49, 22.702], [6.882, 10.495, 22.706], [8.522, 1.502, 14.97], [0.517, 1.74, 22.985], [7.515, 1.498, 16.83], [0.519, 8.74, 22.987], [1.961, 8.741, 24.517], [1.96, 1.743, 24.51], [8.357, 3.49, 24.092], [0.519, 5.239, 22.986], [5.594, 3.579, 19.783], [8.589, 8.292, 20.165], [4.374, 0.853, 15.474], [5.77, 8.745, 22.994], [3.435, 0.541, 19.436], [3.431, 3.95, 17.453], [8.981, 1.847, 20.734], [4.353, 10.493, 22.511], [-0.344, 6.942, 20.102], [6.499, 3.41, 16.807], [8.356, 10.493, 24.094], [7.214, 5.242, 24.522], [7.458, 10.246, 17.723], [9.655, 1.741, 24.464], [4.403, 5.242, 24.47], [1.631, 6.99, 22.704], [5.767, 1.744, 22.995], [3.598, 8.687, 20.096], [9.586, 6.494, 15.383], [3.106, 6.99, 24.096], [3.103, 3.49, 24.094], [5.212, 10.257, 20.11], [9.6, 6.989, 22.504], [4.403, 8.74, 24.467], [8.46, 5.626, 20.349], [1.96, 5.24, 24.516], [-0.096, 2.991, 18.621], [5.45, 1.776, 20.806], [8.359, 6.991, 24.095], [7.213, 8.747, 24.521], [5.264, 4.792, 18.029], [9.219, 3.678, 20.1], [0.425, 5.176, 20.802], [4.352, 6.991, 22.511], [9.655, 5.239, 24.46], [4.352, 3.491, 22.512], [1.632, 3.492, 22.699], [9.655, 8.736, 24.463], [1.306, 7.591, 18.904], [4.671, 3.79, 15.787], [0.444, 8.83, 20.884], [2.285, 2.239, 17.389], [7.004, 7.006, 20.176], [5.74, 5.36, 20.797], [6.881, 6.994, 22.711], [3.821, 0.719, 17.299], [1.9, 9.472, 19.477], [6.754, 7.179, 18.225], [5.94, 8.566, 20.935], [7.245, 5.3, 16.365], [7.055, 2.87, 14.824], [7.433, 3.502, 18.936], [0.769, 0.698, 19.83], [4.853, 2.387, 14.028], [2.717, 2.229, 20.731], [8.687, 5.61, 13.558], [5.225, 6.63, 16.553], [9.657, 2.441, 13.609], [0.481, 1.371, 17.823], [2.547, 5.6, 17.048], [3.286, 6.467, 20.449], [8.371, 6.87, 16.771], [8.398, 8.746, 16.847], [9.623, 6.458, 18.094], [1.194, 7.269, 16.636], [3.509, 3.847, 19.534], [7.261, 10.512, 19.68], [4.252, 7.61, 12.14], [7.895, 10.217, 14.434], [6.946, 7.664, 14.92]]}, "run_times": ["melt and quench of 2 cells with the learned potential PET-MAD, 64 runs (163 atoms): 2,686 to 6,185 s each on 4 vCPUs (AMD EPYC).", "r²SCAN relaxation, 128 runs (163 atoms): 104 to 767 s each on 16 vCPUs (AMD EPYC, Intel Xeon).", "HSE06 single point, 4 runs (163 atoms): 394 to 766 s each on 16 vCPUs (AMD EPYC, Intel Xeon)."]}